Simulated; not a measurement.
{"formula": "LaY", "space_group": "R3m", "property": "plasma frequency and Fermi velocity", "method": {"name": "r²SCAN", "program": "The DFT code and BoltzTraP2 26.3.1", "known_error": "In our tests on 28 metals, its plasma frequencies missed the measured ones by 13% in the median and were mostly too high, most of all in the magnets Fe and FeSn, at 1.7 and 2.6 times the measured."}, "notes": ["BoltzTraP2 interpolated the bands from 786 irreducible k-points. The sums over the Fermi surface are at 300 K, without spin–orbit coupling. The plasma frequency is Drude's, unscreened. All electrons are taken to have one mean free path λ, which isn't calculated. Correlations that make electrons heavier are left out.", "These are the figures of the magnetic order that is given, and can change much with that order.", "The remaining notes are on the crystal's structure and ground state.", "r²SCAN can give a metal moments that are too large, or that the real one lacks, and can choose the wrong order."], "values": {"plasma_frequency_eV": 2.5, "rms_fermi_velocity_1e5_m_per_s": 3.08, "resistivity_times_mean_free_path_1e-16_ohm_m2": 25.9, "lowest_plasma_frequency_eV": 1.63, "highest_plasma_frequency_eV": 2.84, "resistivity_times_mean_free_path_along_best_axis_1e-16_ohm_m2": 20.4, "resistivity_times_mean_free_path_along_worst_axis_1e-16_ohm_m2": 56.0, "spin_polarisation_of_current_percent": 0}, "structure": {"cell": {"a": 3.721, "c": 53.645}, "sites": [["La", "3a", 0, 0, 0], ["La", "3a", 0, 0, 0.111], ["La", "3a", 0, 0, 0.5026], ["Y", "3a", 0, 0, 0.3883], ["Y", "3a", 0, 0, 0.6115], ["Y", "3a", 0, 0, 0.891]], "relaxed_in": "r²SCAN", "starting_structure": "a calculated one from the Materials Project"}, "ground_state": {"method": "r²SCAN", "program": "dft", "energy_above_hull_meV_per_atom": 2, "magnetic_order": "ferrimagnetic"}, "notes_on_the_results": {"notes": ["The plasma frequency is 2.84 eV in the ab plane and 1.63 along c, with a root mean square of 2.50.", "The resistivity times λ is 20.4 × 10⁻¹⁶ Ω m² in the ab plane and 56.0 along c, with a harmonic mean of 25.9.", "The mean plasma frequency is 1.77 eV for the majority spin and 1.76 eV for the minority spin, which add in squares. In these sums the two spins have 0.38 and 0.52 states per eV and atom, with root-mean-square velocities of 3.36 and 2.86 × 10⁵ m/s. With one relaxation time, the current's spin polarisation is 0%."]}, "run_times": {"this_property": ["r²SCAN single point with band energies, 7 runs (6 atoms, 512 k-points, spin-polarised): from 55 s (bands at 132 k-points) to 2.0 min (bands at 320 k-points) on 16 vCPUs (Intel Xeon), summing to 9.3 min.", "BoltzTraP2, band interpolation and Boltzmann transport, 4 runs (6 atoms, 13 bands): from 5 s (42 irreducible k-points) to 12 s (786 irreducible k-points) on 4 vCPUs (AMD EPYC), summing to 28 s.", "Together these used 2.5 vCPU-hours."]}}